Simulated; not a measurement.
{"material": "amorphous Ge₂₀Se₄₈Te₃₂", "nominal_atomic_percent": {"Ge": 20.0, "Se": 48.0, "Te": 32.0}, "how_its_cells_were_made": "A learned potential (a NEP) cooled 6 melts of about 100 atoms (starting temperature 1200 K) at 0.7 K/ps, under 0.3 GPa, and another, PET-MAD, annealed them. VASP, in r²SCAN+rVV10 without spin, then relaxed each glass's atoms and volume at 0 K. The melts were cooled under a load, which was chosen to bring six trial glasses near their measured densities. So fast a quench leaves more disorder than a real glass has, and the composition may really crystallise or unmix.", "cell": "Number 6 of 6. One cell's values scatter about the glass's.", "atoms_in_the_cell": {"Ge": 20, "Se": 48, "Te": 32}, "structure": {"method": "A learned potential's quench, last relaxed in r²SCAN+rVV10 by our DFT code.", "cubic_cell_side_angstrom": 14.792, "positions_angstrom": {"Ge": [[4.37, 14.2, 14.44], [2.12, 2.32, 14.48], [1.05, 14.17, 8.73], [1.6, 10.77, 3.23], [6.66, 11.52, 0.0], [2.36, 5.71, 12.96], [14.36, 8.51, 5.24], [6.4, 5.07, 2.77], [10.03, 4.18, 2.92], [9.47, 5.72, 12.18], [8.75, 11.15, 2.83], [13.0, 14.79, 4.1], [4.95, 5.88, 5.39], [12.82, 1.1, 7.81], [1.34, 11.49, 10.32], [12.55, 11.15, 3.33], [3.31, 4.19, 8.2], [3.52, 1.4, 7.07], [8.59, 6.18, 0.32], [9.79, 0.67, 8.02]], "Se": [[11.53, 5.23, 11.06], [10.86, 11.47, 1.68], [0.97, 10.4, 5.48], [7.13, 10.78, 12.63], [9.02, 0.8, 5.78], [7.67, 5.64, 10.57], [5.48, 0.76, 5.93], [13.68, 1.66, 5.67], [7.06, 6.56, 4.52], [7.87, 13.57, 0.38], [12.17, 9.12, 4.49], [9.23, 7.74, 13.45], [9.99, 6.47, 2.23], [4.8, 11.75, 4.46], [2.18, 14.27, 6.65], [2.56, 13.55, 10.45], [2.85, 12.8, 3.65], [14.64, 1.34, 9.33], [11.59, 13.89, 8.2], [1.84, 5.61, 9.36], [8.85, 10.1, 4.96], [4.36, 11.91, 0.3], [0.54, 3.25, 1.2], [10.4, 3.83, 5.24], [5.01, 8.74, 7.01], [9.12, 4.15, 13.96], [1.97, 3.43, 12.38], [2.65, 9.65, 9.7], [0.66, 6.91, 3.9], [12.38, 12.73, 5.11], [11.1, 2.6, 8.59], [5.48, 5.01, 7.56], [3.32, 7.55, 5.77], [3.14, 9.25, 2.29], [14.46, 11.14, 1.85], [2.69, 6.19, 0.48], [5.29, 0.17, 12.34], [7.37, 9.78, 1.46], [11.82, 3.05, 1.76], [0.17, 14.44, 2.76], [4.3, 4.38, 3.67], [2.28, 3.29, 6.27], [0.19, 10.95, 12.3], [6.24, 6.28, 0.71], [4.24, 6.22, 11.61], [3.86, 2.12, 9.3], [4.35, 2.87, 0.46], [14.59, 12.14, 8.59]], "Te": [[7.84, 2.93, 2.35], [11.09, 0.68, 2.39], [13.26, 12.82, 11.89], [12.73, 3.96, 12.91], [13.93, 7.92, 7.78], [9.48, 8.56, 8.18], [6.75, 11.49, 8.36], [4.97, 0.78, 1.77], [13.62, 5.15, 3.37], [1.31, 1.86, 3.16], [1.82, 14.58, 14.15], [7.29, 8.09, 10.23], [4.68, 10.68, 11.13], [7.58, 13.49, 2.96], [7.77, 0.17, 9.61], [5.32, 8.35, 12.6], [7.26, 2.6, 6.38], [13.03, 13.84, 14.43], [11.0, 0.38, 12.98], [14.51, 5.26, 7.81], [8.26, 12.29, 6.18], [4.1, 11.1, 6.88], [0.33, 7.21, 12.34], [8.79, 2.04, 11.35], [9.45, 12.82, 12.73], [9.54, 12.08, 10.02], [13.61, 6.1, 14.37], [6.53, 2.29, 13.06], [1.82, 8.61, 0.1], [11.96, 5.78, 5.84], [11.27, 9.86, 9.98], [10.13, 5.94, 8.16]]}}, "density": {"method": "The volume that VASP's r²SCAN+rVV10 gave after the learned potential's quench.", "known_error": "It was about 4% under the measured density in 32 chalcogenide glasses and films.", "g_per_cm3": 4.78}, "thermal_conductivity": {"method": "Calculated by the harmonic theory of Allen and Feldman, in r²SCAN+rVV10 without spin, by our plane-wave PAW DFT code. That relaxed the cell's atoms again at its volume, to 0.003 eV/Å, and found its force constants by perturbation theory, at 300 eV and Γ. They were interpolated to 4×4×4 wavevectors, with the long-ranged forces of the Born charges. A mode's diffusivity sums its couplings to the others by the heat flux, and we gave that sum's delta function a Gaussian's standard deviation of 0.34 meV, which is four spacings of the lower half of the modes. The modes have Bose–Einstein statistics, and the structure is frozen at every temperature. Anharmonicity, the long free paths of sound waves, any electrons' heat and a film's interfaces are left out.", "known_error": "It usually reads low, and it failed its check on changes. For about 35 chalcogenide glasses and films at room temperature, it gave a median of about 0.75 of the measured value, and 0.6 to 1.15 for eight in ten. Most bulk selenides read about 0.7, as did Ge₂Sb₂Te₅, the best-measured film, while one laboratory's films and two Te-rich glasses mostly read high. It followed the changes among bulk Ge–Ga–Se glasses, but among like tellurides it did worse than assuming none. Other temperatures are unchecked, and many such glasses soften or crystallise below 600 K.", "at_300_k_w_per_m_k": 0.135, "along_x_y_and_z_at_300_k_w_per_m_k": [0.161, 0.122, 0.122], "by_temperature_w_per_m_k": {"100 K": 0.125, "150 K": 0.13, "200 K": 0.133, "250 K": 0.134, "300 K": 0.135, "400 K": 0.136, "500 K": 0.136, "600 K": 0.136}}, "dielectric_response": {"method": "Perturbation theory in r²SCAN+rVV10 by our DFT code, on one shifted k-point, with the ions' part from the harmonic modes at Γ. One soft mode can dominate that part in a cell.", "known_error": "These weren't checked against measurements, and defect levels in a quenched cell's gap can inflate them. In 99 chalcogenide cells the electronic constant was a median 6% above that of a method in VASP, and the static one 9%. In this cell, the program warned that the k-points may be too few for this response.", "electronic_dielectric_constant": 9.93, "static_dielectric_constant": 15.3, "mean_born_charges_e": {"Ge": 2.51, "Se": -1.25, "Te": 0.31}}, "run_times": ["r²SCAN+rVV10 relaxation, perturbation theory with a field and Allen–Feldman sums in our DFT code (100 atoms): 1,051 s on 16 vCPUs (AMD EPYC)."]}